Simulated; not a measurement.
{"material": "amorphous Si₇₀B₂₅Zr₅ oxynitride with 55% N", "family": "silicate glasses and oxynitrides", "design": {"base": "Si", "second": "Zr", "second_percent": 5, "third": "B", "third_percent": 25, "fourth": null, "fourth_percent": 0, "nitrogen": 55}, "nominal_atomic_percent": {"B": 10.12, "N": 32.74, "O": 26.79, "Si": 28.33, "Zr": 2.02}, "method": "The learned potential PET-MAD-S 1.6 cooled 6 melts of about 100 atoms (starting temperature 3800 to 4300 K) at 110 to 120 K/ps, with its pressure corrected to DFT's, to 45% of their starting temperature, and then to 300 K in a few ps. r²SCAN+rVV10 then relaxed each glass's atoms and volume at 0 K. Springs kept the hot anions from pairing. So fast a quench leaves more disorder than a real glass has, and the composition may really crystallise or unmix. VASP then calculated the cells in r²SCAN+rVV10 at one k-point, without spin. A cell counts as relaxed if no force is over 0.15 eV/Å. A learned potential proposes how the ions follow a strain or a field, and directions in which it slides are pinned. That can leave one cell's modulus a fifth too high. The moduli are Voigt's averages, an upper bound. Neighbours are counted within 1.32 times the cation's usual distance to its three nearest anions, and their means are over the cations. The mean bond length averages each kind of bond's median. The formation energy is from the elements' crystals and molecules, whose runs had their own cutoff and k-meshes, with no correction. The electrons' responses are plain r²SCAN's. The spectrum is of independent electrons on a finer mesh, with the empty bands raised by HSE06's shift. Tauc's line is fitted where α is 30,000 to 200,000 per cm, and no gap is given where it ends well below the cells' lowest transitions. The index is at 633 nm, from ε∞ in a finite field, with that spectrum's dispersion.", "check_against_measurements": {"summary": "Against measurements on dense films and bulk glasses of oxides and oxynitrides, this method's mean error, and its root-mean-square error in a change, were: density 1% low and 5% (45 cases); Young's modulus 18% low and 21% (29 cases); index 1% high and 3% (34 cases); dielectric constant κ 3% low and 37% (76 cases); Tauc gap 13% low and 23% (31 cases, and 1 with no value). Over amorphous materials of all sorts, they were 1% high and 2% for 50 bond lengths, and 1% high and 13% for 53 coordination numbers. No formation energy or thermal conductivity was compared.", "properties": {"density": {"bar": "met", "least_change_taken_as_resolved": "12%"}, "Young's modulus": {"bar": "missed, with an error in a change of 21% (23% among films), against a bar of 11% and 64% for predicting no change", "least_change_taken_as_resolved": "26%"}, "refractive index": {"bar": "missed, with an error in a change of 4.1% among films, against a bar of 3.5% and 19% for predicting no change", "least_change_taken_as_resolved": "7%"}, "dielectric constant κ": {"bar": "missed, with an error in a change of 37% (45% among films), against a bar of 15% and 90% for predicting no change", "least_change_taken_as_resolved": "57%"}, "Tauc gap": {"bar": "missed, with an error in a change of 23%, against a bar of 9% and 39% for predicting no change", "least_change_taken_as_resolved": "26%"}, "mean bond length": {"bar": "missed, with an error in a change of 2.7% among films, against a bar of 2% and 22% for predicting no change", "least_change_taken_as_resolved": "4%"}, "mean coordination number": {"bar": "missed, with an error in a change of 13% (15% among films), against a bar of 10% and 69% for predicting no change", "least_change_taken_as_resolved": "17%"}}}, "caution": "Some of these results are doubtful; see the notes after them.", "density_g_per_cm3": {"mean": 2.803, "standard_error": 0.052, "cells": 6}, "youngs_modulus_gpa": {"mean": 151.762, "standard_error": 8.738, "cells": 6}, "refractive_index": {"mean": 1.819, "standard_error": 0.023, "cells": 4}, "static_dielectric_constant": {"mean": 6.557, "standard_error": 0.248, "cells": 4}, "tauc_gap_ev": {"mean": 4.123, "standard_error": 0.153, "cells": 4}, "mean_coordination": {"mean": 3.836, "standard_error": 0.024, "cells": 6}, "mean_bond_length_angstrom": {"mean": 1.677, "standard_error": 0.003, "cells": 6}, "formation_energy_ev_per_atom": {"mean": -1.799, "standard_error": 0.007, "cells": 6}, "reuss_lower_bound_on_youngs_modulus_gpa": 140.935, "neighbours": {"B": {"N": {"number": 2.246, "median_distance_angstrom": 1.459}, "O": {"number": 0.689, "median_distance_angstrom": 1.376}}, "N": {"B": {"number": 0.695, "median_distance_angstrom": 1.459}, "Si": {"number": 2.147, "median_distance_angstrom": 1.732}, "Zr": {"number": 0.188, "median_distance_angstrom": 2.21}}, "O": {"B": {"number": 0.259, "median_distance_angstrom": 1.376}, "Si": {"number": 1.63, "median_distance_angstrom": 1.631}, "Zr": {"number": 0.204, "median_distance_angstrom": 2.043}}, "Si": {"N": {"number": 2.474, "median_distance_angstrom": 1.732}, "O": {"number": 1.544, "median_distance_angstrom": 1.631}}, "Zr": {"N": {"number": 3.083, "median_distance_angstrom": 2.21}, "O": {"number": 2.75, "median_distance_angstrom": 2.043}}}, "spectrum": {"note": "Near and below the gap it includes the defect states that so fast a quench leaves.", "photon_energy_ev": [3.1, 3.6, 4.1, 4.6, 5.1, 5.6, 6.1, 6.6, 7.1], "epsilon_2": [0.0, 0.0, 0.007, 0.087, 0.221, 0.489, 0.712, 0.946, 1.384]}, "notes_on_the_results": {"known_limit": "Over the 6 cells of amorphous Si₇₀B₂₅Zr₅ oxynitride with 55% N, 5 of the 61 B atoms have only two neighbours. The learned potential's fast quench often leaves such atoms, so boron's coordination here, and the properties that depend on it, needn't be a real glass's.", "remarks": ["HSE06's highest filled and lowest empty levels at Γ, which may be a defect's, lie 4.59, 3.86, 3.75, 4.35 eV apart in the cells. It puts the six levels on each side of the gap 0.99 eV further apart, on average, than r²SCAN does.", "Tauc's line is fitted to the cells' mean r²SCAN spectrum of independent electrons, raised by that much, where α is 30,000 to 200,000 cm⁻¹. α first reaches 10,000 cm⁻¹ at 4.40 eV and 100,000 cm⁻¹ at 6.10 eV.", "The cells' own indices are 1.757, 1.836, 1.817, 1.865, and those cells' mean density is 2.778 g/cm³."]}, "run_times": ["melt and quench on the learned potential PET-MAD-S 1.6 (with VASP's single points, to correct its pressure), 6 runs (96 to 104 atoms): 6,029 to 6,656 s each on 4 vCPUs (AMD EPYC).", "r²SCAN+rVV10 relaxation in VASP, 6 runs (96 to 104 atoms): 163 to 772 s each on 16 vCPUs (AMD EPYC).", "r²SCAN response to a field in VASP, 4 runs (96 to 104 atoms): 722 to 1,218 s each on 16 vCPUs (AMD EPYC, Intel Xeon).", "r²SCAN+rVV10 force constants in VASP, 4 runs (96 to 104 atoms): 462 to 734 s each on 16 vCPUs (AMD EPYC).", "r²SCAN+rVV10 elastic constants in VASP, 6 runs (96 to 104 atoms): 594 to 1,193 s each on 16 vCPUs (AMD EPYC, Intel Xeon).", "HSE06 levels in VASP, 4 runs (96 to 104 atoms): 104 to 141 s each on 16 vCPUs (AMD EPYC, Intel Xeon).", "r²SCAN optical spectrum in VASP, 4 runs (96 to 104 atoms): 407 to 693 s each on 16 vCPUs (AMD EPYC, Intel Xeon)."]}